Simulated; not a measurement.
{"step": "Al(CH3CH(CH2)CH3)F2* → AlF2* + CH3CH(CH2)CH3*", "abbreviations": {"CH3CH(CH2)CH3": "isobutyl, C4H9"}, "face": "RuAl(110)", "about": "Part of a network of reactions for the thermal atomic layer deposition of RuAl on itself. The slab was cut from the crystal at rev-vdW-DF2's lattice (a = 2.993 Å), and is 6.3 Å thick, with its lowest 50% of atoms held and Al and Ru outermost. In rev-vdW-DF2 its surface energy is 42% above that of the lowest face that was tried, (100), at chemical potentials midway between those of the film's equilibria with its two neighbouring solids. In rev-vdW-DF2's tests of this slab with Cl, CO and an adatom, a finer k-mesh than the energies' moved an energy of adsorption by up to 0.007 eV (0.4%), a wider cell (where the site was the same) by 0.01 eV (0.6%), and more held layers by 0.05 eV (2.7%), where the percentages are of those energies' mean size. The clean slab has no moment in rev-vdW-DF2, but r²SCAN+rVV10 has a magnetic state that is 1 meV an atom lower, which isn't used.", "method": "Plane-wave PAW DFT in our DFT code. rev-vdW-DF2 made the structures and vibrations, from starts that learned potentials proposed, and r²SCAN+rVV10, optB88-vdW and RPBE are single points on those structures. optB88-vdW is close kin to rev-vdW-DF2, so their agreement shows little, and RPBE has no dispersion, so it binds large fragments too weakly. A star marks what is adsorbed. Each fragment is alone in its cell on a clean face, where a film that grows is crowded and rough. Energies are electronic, with no zero-point energy unless they say so. The slab is Al32Ru32, with its lowest 32 atoms held, in a cell of 1.01 nm² by 25 Å, with a dipole correction. Its k-mesh is 2×2 shifted for structures and 3×3 for energies, which are extrapolated from a Gaussian smearing of 0.2 eV. Each energy had a search for lower electronic states. rev-vdW-DF2's also tested for a magnet, and the other methods have spin only where it found one. Wavenumbers are with the slab held still, so by the reduced mass the stretch of a bond to one of its atoms is too low, by up to about half where that atom is much the lighter. Reactants and products are each at their lowest found, and apart, from runs that aren't among those timed here. Free molecules and solids were relaxed in rev-vdW-DF2 too, in cells and meshes of their own, and each method has one cutoff for them and the slab. Atoms count as bonded within 1.22 times the sum of their covalent radii plus 0.1 Å, and hollows of different stacking aren't told apart.", "search": "The learned potential PET-MAD began 18 scans and 40 guesses with the bonds half made, and refined the lowest, which it also tried at 24 other places. Another learned potential climbed from 32 copies of the lowest tops. DFT tried 4 of the lowest paths, and a lower one may exist. Moves between sites and conformers are taken to be faster than the step. One calculator jumped between all these structures, which is the likely cause of any warning on its trajectory's energy.", "known_errors": ["Against 15 barriers of small molecules on Ru, Rh, Ir and NiAl, derived from measurements (three are those of functionals that match molecular beams, one of them RPBE), the mean absolute error was 0.41 eV (46% of the mean size) in rev-vdW-DF2, 0.50 (55%) in r²SCAN+rVV10, 0.35 (39%) in optB88-vdW and 0.16 (18%) in RPBE. On average rev-vdW-DF2 put the 7 from the gas 0.56 eV (77%) too low, the 5 splittings on the surface 0.29 eV (31%) too low and the 3 recombinations 0.28 eV (22%) too high. In rev-vdW-DF2, 29 differences between them of over 0.2 eV (0.87 on average) were 58% off, and 86% had the right sign. So rev-vdW-DF2 missed our pass mark (0.2 eV and 25%, with differences under 50% off and 85% right in sign). RPBE met it. Trends between faces are barely tested. No measured case had a halogen, a precursor or a large ligand, or was on Mo or a silicide.", "In all 26 whole reactions that were checked against tabulated enthalpies (of metal halides, carbonyls and RuO₄), all four methods put the way from the gaseous precursor to the film too far uphill, by a mean 1.6 to 1.9 eV a molecule (47% to 57% of the mean size). Their spread doesn't show this error, and how it's shared among the steps is unknown.", "A random 162 steps were searched again on PET-MAD alone, about three times as hard and from another seed. In rev-vdW-DF2 its top was over 0.1 eV lower (about 14% of a typical barrier) in 24, and that much higher in 11. Only 10 of the lower ones were converged saddles that lead to the products, and those were at most 0.5 eV lower.", "As a test of the program alone, VASP made r²SCAN+rVV10 single points on the same structures for 1099 steps of smaller fragments without spin. Its barriers differed from our DFT code's by a mean 0.004 eV (0.6% of their mean size), and by at most 0.03."], "outcome": "The top is a saddle that was converged on DFT's forces, with a negative curvature along its mode. DFT relaxations from its two sides gave the structures before and after it. Those could stop at 0.05 eV/Å, so either may be a shelf and no true minimum.", "top_above_the_reactants_eV": {"rev-vdW-DF2": 0.11, "r²SCAN+rVV10": 0.1, "optB88-vdW": 0.17, "RPBE": 0.27, "range": "0.17 eV, 105% of their mean size (0.07 eV without RPBE)"}, "top_above_the_free_molecule_eV": {"rev-vdW-DF2": -1.79, "r²SCAN+rVV10": -2.11, "optB88-vdW": -1.73, "RPBE": -0.36, "range": "1.75 eV, 117% of their mean size (0.38 eV without RPBE)", "signs": "agree"}, "reaction_energy_eV": {"rev-vdW-DF2": -0.28, "r²SCAN+rVV10": -0.34, "optB88-vdW": -0.15, "RPBE": -0.14, "range": "0.20 eV, 88% of their mean size (0.19 eV without RPBE)", "signs": "agree"}, "rates": {"about": "By transition-state theory, at kT/h over the highest in free energy of the top and the two sides, with no tunnelling, diffusion or count of equivalent paths. Where two fragments meet, a constant is per site, and is to be multiplied by both coverages. The adsorbate's atoms vibrate harmonically on a rigid slab, with imaginary modes and those under 50 cm⁻¹ raised to that, which understates the entropy of what is loosely bound.", "°C": [200, 300, 400], "forward": {"rev-vdW-DF2_zero_point_change_to_the_top_eV": -0.04, "rev-vdW-DF2_prefactor_over_the_top_at_300_°C_per_s": "2.6e+12", "log10_rate_constant_per_s": {"rev-vdW-DF2": [11.6, 11.8, 11.9], "r²SCAN+rVV10": [11.7, 11.9, 12.0], "optB88-vdW": [11.0, 11.3, 11.5], "RPBE": [9.9, 10.4, 10.7], "range": [1.8, 1.5, 1.3], "range_without_RPBE": [0.7, 0.6, 0.5]}}, "backward": {"rev-vdW-DF2_zero_point_change_to_the_top_eV": 0.01, "rev-vdW-DF2_prefactor_over_the_top_at_300_°C_per_s": "1.0e+13", "log10_rate_constant_per_s": {"rev-vdW-DF2": [8.7, 9.5, 10.0], "r²SCAN+rVV10": [8.2, 9.1, 9.7], "optB88-vdW": [9.4, 10.1, 10.6], "RPBE": [8.4, 9.3, 9.9], "range": [1.2, 1.0, 0.9], "range_without_RPBE": [1.2, 1.0, 0.9]}}, "from_the_gas": {"about": "Of an ideal gas that is trapped at every collision, and then either leaves or takes this step, on 15 sites a nm².", "collisions_per_site_and_s_at_10_Pa": [7300.0, 6600.0, 6100.0], "log10_chance_per_collision": {"rev-vdW-DF2": [0.0, 0.0, 0.0], "r²SCAN+rVV10": [0.0, 0.0, 0.0], "optB88-vdW": [0.0, 0.0, 0.0], "RPBE": [-1.4, -2.0, -2.4], "range": [1.4, 2.0, 2.4], "range_without_RPBE": [0.0, 0.0, 0.0]}}}, "in_rev-vdW-DF2": {"apart": {"Al(CH3CH(CH2)CH3)F2*": "Al to 2 Al and 2 Ru; C to 1 Ru; H to 1 Ru", "AlF2*": "Al to 2 Al and 2 Ru; F to 1 Al", "CH3CH(CH2)CH3*": "C to 1 Al and 2 Ru; H to 1 Ru (×2); C to 1 Ru"}, "along_the_path": {"before": {"eV_against_the_top_on_the_structures_mesh": -0.16, "parting_Al1–C2_Å": 2.33, "bonded": "Al to 2 Al and 2 Ru; C to 1 Ru; H to 1 Ru; F to 1 Al"}, "top": {"eV_against_the_top_on_the_structures_mesh": 0.0, "parting_Al1–C2_Å": 3.05, "bonded": "Al to 2 Al and 2 Ru; C to 1 Al and 1 Ru; H to 1 Ru; F to 1 Al"}, "after": {"eV_against_the_top_on_the_structures_mesh": -0.49, "parting_Al1–C2_Å": 3.47, "bonded": "Al to 2 Al and 2 Ru; C to 1 Al and 2 Ru; H to 1 Ru (×2); C to 1 Ru; F to 1 Al"}}, "at_the_top": {"bonds_to_the_slab_Å": {"Al1–Ru(s)": [2.44, 2.62], "Al1–Al(s)": [2.7, 3.0], "C2–Ru(s)": [2.31], "C2–Al(s)": [2.49], "H6–Ru(s)": [1.84], "F15–Al(s)": [2.03]}, "own_bonds_Å": {"C2–C5": 1.54, "C5–H6": 1.18, "C5–C7": 1.53, "C5–C11": 1.53, "Al1–F15": 1.8, "Al1–F16": 1.67}, "bader_charge_e": -0.04, "bader_charges_e": {"Al1": 2.11, "C2": -0.32, "C5": 0.02, "C7": 0.02, "C11": 0.03, "F15": -0.94, "F16": -0.88}, "work_function_eV": {"clean": 4.91, "with_it": 4.91}, "d_band_centre_of_the_bonded_atoms_when_clean_eV": -0.83, "largest_move_of_a_slab_atom_Å": 0.2, "wavenumbers_cm-1": "177i 48 59 78 91 108 132 146 165 174 199 215 235 278 298 356 393 475 520 537 792 796 825 919 935 1019 1043 1091 1152 1171 1224 1346 1347 1369 1419 1426 1438 1442 1528 2130 2814 2875 2925 2927 2989 2995 3004 3009", "structure_Å": "Al1 0.00 0.00 1.97; C2 -1.29 -2.76 2.01; H3 -1.07 -1.93 2.70; H4 -0.43 -3.45 2.19; C5 -2.55 -3.43 2.58; H6 -3.30 -3.94 1.82; C7 -3.44 -2.43 3.32; H8 -4.40 -2.87 3.61; H9 -2.92 -2.10 4.24; H10 -3.64 -1.53 2.72; C11 -2.19 -4.62 3.49; H12 -1.63 -4.25 4.36; H13 -1.57 -5.35 2.96; H14 -3.10 -5.13 3.85; F15 1.38 -1.14 2.15; F16 -0.60 0.33 3.50; Al(s) -1.99 1.08 0.00; Al(s) 1.45 -1.34 0.14; Ru(s) -1.22 -1.41 0.14; Ru(s) 0.60 1.18 -0.08; Al(s) -0.23 -3.78 0.00; Ru(s) -2.89 -3.77 0.04"}}, "notes": ["No barrier was sought between the gas and its adsorbed state."], "run_times": ["a search for a fragment's poses with the learned potential PET-MAD (80 atoms): 695 s on 16 vCPUs (Intel Xeon).", "a search for a step's saddles with the learned potential PET-MAD (80 atoms): 1,235 s on 16 vCPUs (AMD EPYC).", "rev-vdW-DF2 search for a saddle and its ends in our DFT code, with the learned potential PET-MAD choosing the steps, 2 runs (80 atoms): 291 to 699 s each on 16 vCPUs (AMD EPYC).", "rev-vdW-DF2 relaxation of a slab in our DFT code (64 atoms): 22 s on 16 vCPUs (AMD EPYC).", "rev-vdW-DF2 single point on a slab in our DFT code, with a search for lower electronic states, 3 runs (64 to 80 atoms): 15 to 615 s each on 16 vCPUs (AMD EPYC, Intel Xeon).", "r²SCAN+rVV10 single point on a slab in our DFT code, with a search for lower electronic states, 2 runs (64 to 80 atoms): 202 to 224 s each on 16 vCPUs (Intel Xeon).", "optB88-vdW single point on a slab in our DFT code, with a search for lower electronic states, 2 runs (64 to 80 atoms): 29 to 69 s each on 16 vCPUs (AMD EPYC, Intel Xeon).", "RPBE single point on a slab in our DFT code, with a search for lower electronic states, 2 runs (64 to 80 atoms): 24 to 79 s each on 16 vCPUs (AMD EPYC, Intel Xeon).", "searches for saddles and their ends with a learned potential, and not DFT (80 atoms): 26 s on one shared H100.", "rev-vdW-DF2 force constants of an adsorbate by finite differences in our DFT code, 3 runs (80 atoms): 362 to 991 s each on 16 vCPUs (AMD EPYC, Intel Xeon)."]}